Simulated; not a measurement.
{"formula": "Na8GeAs4", "space_group": "Fd-3m", "property": "point defect", "of": {"defect": "Al on Ge's site"}, "method": {"name": "HSE06 supercell at one k-point, with the atoms held where r²SCAN left them after a search in PBEsol, and corrected for its size", "program": "VASP 6.6.1, with our DFT code for the band gap and the permittivities, our DFT code for the step to the valence-band top, and pydefect 0.10.1 for the correction", "known_error": "Only two deep acceptors' levels were checked, which were 0.06 and 0.13 eV deeper than measured; it binds localised holes less deeply than our study in r²SCAN, by up to 2 eV in the widest gaps. Any check of this hybrid's levels against measurement, here or in the notes, used r²SCAN's step from the supercell's highest filled level to the valence-band top. None was repeated with the hybrid's own step, which is used here. That step is calculated in our DFT code, and is taken to be the same in VASP."}, "notes": ["Charges from +1 to −1 were calculated, in a supercell of 52 atoms whose images lie 9.7 Å apart. There, at one mean-value k-point, away from Γ, VASP relaxed eight defect structures with PBEsol, and then, with r²SCAN, the best at each charge that the defect held. A relaxation stops, often at its first step in the second functional, once it is predicted to gain under 4 meV more in the first or 8 meV in the second, and that gain is counted. One that runs out of steps may have up to 50 meV left. The size correction (after Kumagai and Oba) uses a static permittivity of 10.3, from our DFT code's perturbation theory with r²SCAN. That functional gives this crystal a direct gap of only 0.44 eV, so the permittivity is a rough one, from a coarse k-mesh that avoids the points of high symmetry.", "This Al has no valence electron left to give once the defect's charge is −1, so at +1 the further holes are on the host's atoms. Only the nearest neighbours are listed, so longer bonds may be left out."], "caution": "Some of these results are doubtful; see the notes after them.", "values": {"host_band_gap_eV": 0.71, "stable_charges": [1, 0, -1], "further_charges_may_be_stable": true, "transition_levels": [{"charges": "+1/0", "above_valence_band_eV": 0.23, "below_conduction_band_eV": 0.47}, {"charges": "0/-1", "above_valence_band_eV": 0.38, "below_conduction_band_eV": 0.33}]}, "structure": {"origin_choice": 2, "cell": {"a": 13.732}, "sites": [["Na", "16c", 0, 0, 0], ["Na", "48f", 0.3986, 0.125, 0.125], ["Ge", "8a", 0.125, 0.125, 0.125], ["As", "32e", 0.2304, 0.2304, 0.2304]], "relaxed_in": "r²SCAN", "starting_structure": "a guess, made by putting other elements into another crystal's structure, and relaxing or resizing it with learned potentials"}, "ground_state": {"method": "r²SCAN", "program": "our DFT code", "energy_above_hull_meV_per_atom": 0, "magnetic_order": "none"}, "notes_on_the_results": {"notes": ["VASP then ran HSE06 on four of the defect's structures and on the perfect cell, with the atoms held. Those are the states that were stable in r²SCAN or might become so, and the hybrid hasn't tested any other charge. The valence-band top is the perfect cell's highest level, moved by HSE06's own step from its k-point to the true top, and the gap of 0.7 eV is HSE06's by our DFT code. The step from the perfect cell's highest filled level to the valence-band top is 0.08 eV, by two HSE06 runs in our DFT code on r²SCAN's structures: the perfect supercell at its one k-point, and the crystal's own cell on a k-mesh. Having only one k-point shifts that level, usually downwards through the exact exchange, and counting the step from it cancels that error.", "As the Fermi level rises through the gap, the defect's charge goes from +1 to 0, then −1. (+1/0) lies 0.23 eV above the valence-band top and 0.47 eV below the conduction-band bottom. (0/−1) lies 0.38 eV above the valence-band top and 0.33 eV below the conduction-band bottom.", "Counting from the valence-band top, the study from r²SCAN's energies, in the same gap, has (0/−1) at 0.65 eV. That study's energy at a charge of 0 isn't plain r²SCAN's, whose self-interaction tends to spread a carrier. The trapped hole's energy is taken from its orbital, as calculated in the same structure without that carrier.", "At a charge of −1, it has 4 As at 2.53 Å and 4 Na at 2.95 to 2.98 Å, where Ge had 4 As at 2.51 Å and 4 Na at 2.97 Å. At a charge of 0, with one unpaired electron and 66% of the atoms' spin on two As, it has 4 As at 2.50 to 2.58 Å and 4 Na at 2.93 to 3.01 Å, where Ge had 4 As at 2.51 Å and 4 Na at 2.97 Å. At a charge of +1, it has 4 As at 2.46 to 2.50 Å and 2 Na at 2.88 to 2.90 Å, where Ge had 4 As at 2.51 Å and 4 Na at 2.97 Å (of which 2 Na are now 3.25 Å away), and lies 0.4 Å off the site, and 2 As atoms have moved 0.7 Å off their sites, and two As have formed a bond of 2.72 Å.", "With self-interaction taken out, the study in r²SCAN traps a hole 0.65 eV from the valence-band top, at a charge of 0. Methods can differ by half an eV or more on such a carrier, even on one structure.", "No starting structure put a second hole into the first one's distortion, so a state with two may lie lower than any here, which would deepen its level or add one.", "The charge 0 is stable by only 0.07 eV, which is within this method's error, so it may not be stable at all.", "The remaining notes are on the crystal's structure and ground state.", "In r²SCAN, a gap as narrow as this crystal's is often half the real one, or less."]}, "run_times": {"this_property": ["Our DFT code, r²SCAN single point (26 atoms, 16 k-points): 12 s on 4 vCPUs (Intel Xeon).", "Our DFT code, HSE06 single point with band energies (26 atoms, 3×3×3 k-mesh, bands at 1 k-point): 44 s on 32 vCPUs (AMD EPYC).", "Our DFT code, r²SCAN single point with band energies (26 atoms, 3×3×3 k-mesh, bands at 4 k-points): 25 s on 4 vCPUs (Intel Xeon).", "Our DFT code, r²SCAN DFPT permittivity and Born charges with their ground state (26 atoms, 16 k-points): 5.1 min on 16 vCPUs (AMD EPYC).", "Our DFT code, r²SCAN DFPT Γ-point phonons with their ground state (26 atoms, 16 k-points): 27 min on 16 vCPUs (Intel Xeon).", "pydefect, finite-size charge corrections, 12 runs: 1 to 3 s each on 4 vCPUs (AMD EPYC), summing to 28 s.", "Our DFT code, HSE06 single point of the perfect supercell for the step to the valence-band top (52 atoms, 1 k-point): 32 s on 16 vCPUs (Intel Xeon).", "Our DFT code, HSE06 single point with band edges for the step to the valence-band top (26 atoms, 64 k-points): 64 s on 16 vCPUs (Intel Xeon).", "Its runs, timed or not, include those on the perfect crystal, and the semilocal search for the defect's structures."]}}